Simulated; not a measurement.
{"film": "amorphous In–Zn oxide (In:Zn = 1:1)", "defect": "an oxygen vacancy", "method": "Plane-wave PAW DFT in VASP 6.6.1, with the potentials In_d, Ga_d_GW, Zn, O and H, at 450 eV, in a periodic amorphous cell of about 72 metal atoms, made self-consistent at the one k-point (¼, ¼, ¼). Each run begins with a rough one in PBEsol, which in a charged cell gives a BRMIX warning, as it starts from neutral atoms. Every run is a single point at a structure that r²SCAN relaxed in our DFT code, in a cell that a learned potential had quenched. A defect's structure is a minimum from a search about one site. It needn't be the lowest there, nor its charge the stable one. The cell has one defect for about 100 O, and a uniform background cancels any charge. Its O are matched to the perfect film's by the least movement, which also names any vacant site, and a distance from the defect is from the nearest of that site and its H. The O K edge is the absorption of X-rays by one O's 1s electron, in the dipole approximation, as the mean of three polarisations. The cell is made self-consistent, without spin, with a whole 1s electron or half of one taken from that O and from the cell, in the meta-GGA r²SCAN or LAK. With that density held, the empty levels are found at four special k-points. A line's energy is its level, plus the cost in total energy of the whole hole in the same functional, plus one constant for each method, which puts crystalline ZnO's highest peak at 537.6 eV, the median of seven published spectra, which span 1.1 eV. Lines are Gaussians, 1 eV wide at half height, and there are no vibrations or excitations of a second electron. Everything is for 528 to 548 eV. The edge is where the cross-section first reaches 0.25 Mb, the mean energy is weighted by it, and a peak is a maximum that stands out by 3% of the highest. An initial-state shift is the depth of r²SCAN's 1s level with no hole, less the mean in the perfect cell. For that, the levels of the half of the atoms that lie furthest from the defect are aligned with the perfect cell's. The O is the hydroxyl's, or at a vacancy the one within 4 Å whose level the vacancy changes most, up or down. It's compared with the O at the same site of the perfect film. A film's spectrum would be the mean over all its O. The initial-state shifts aren't corrected for the charged defect's periodic images or background. In, Ga and Zn count as bonded to O within 2.65, 2.35 and 2.5 Å, and to H within 2.45, 2.2 and 2.25, and H to O within 1.3.", "film's_making": "The film is modelled by 7 cubic, periodic and stoichiometric cells of 162 atoms, with no surface and no hydrogen of their own. A learned potential cooled each from a melt, at 10 K/ps from 1,900 to 700 K, at no pressure. 5 more of this film's cells were dropped for beginning to crystallise. r²SCAN relaxed the cells to zero pressure, though a cube keeps a shear stress of about 1 GPa, and aged them: it put a vacancy (neutral, and +2) or a proton at each O, or a hydride beside each metal atom, relaxed, undid that and relaxed again, and kept any form that was over 0.04 eV lower with no O–O or metal–metal bond. A wider search can still find lower ones. A sputtered or ALD film isn't made so, and its structure may differ.", "known_errors": "At three sites in r²SCAN with a whole hole, a 3×3×3 mesh in place of the four k-points changed the cross-section by 1% on average, and moved the edge and peaks by at most 0.1 eV, though a faint peak can come or go. No larger cell was tried, and no second code has repeated a spectrum.", "lab_check": "Six measured peaks of crystalline β-Ga₂O₃, In₂O₃ and Mg(OH)₂ were compared with our nearest ones. On the scale that we had fixed beforehand, from the highest peaks of ZnO and MgO, r²SCAN's with a whole hole were 1.0 eV off on average, or 30% of the peaks' spacing, which misses our bar of 15%. That matched different peaks of MgO, so after seeing the spectra we set the scale here on ZnO alone. On it the miss is 0.5 eV (15%) with a whole hole in either functional, which is no fresh test. Half a hole does as well on the oxides, but gives no separate first peak in the hydroxide. The heights weren't checked, and we found no measured spectrum of a film like these or of a defect.", "series": "O K edges: oxygen vacancies in amorphous In–Zn oxide (In:Zn = 1:1)", "cell": {"name": "cell 2, site 108", "atoms_with_no_defect": "In36 Zn36 O90", "side_Å": 12.77, "film's_density_g/cm³": 6.32}, "charge": "+2", "metals_about_the_vacant_site_in_the_perfect_film": "In3", "atoms_within_4_Å_of_the_defect_or_described_below,_by_their_numbers_in_this_cell,_xyz_in_Å": "the vacant site: 0.00 0.00 0.00; In 29: 0.44 -0.42 1.78; O 72: -0.60 1.31 1.41; In 16: -1.73 1.21 -0.36; O 90: 1.55 -1.46 0.40; O 98: -1.92 -0.90 -1.33; In 18: 1.44 -1.43 -1.64; O 118: 1.87 0.71 -1.82; Zn 42: 2.27 1.80 -0.20; O 107: -1.38 -2.16 1.40; O 153: 2.16 1.05 1.69; O 115: -0.72 2.41 -1.79; Zn 53: 0.27 1.20 -3.06; O 73: 0.21 -0.82 -3.28; In 10: -1.70 -2.91 -0.65; O 160: 0.32 -3.32 -1.34; Zn 70: 0.24 3.08 1.97; O 106: 1.36 3.47 0.38; O 94: 0.37 -1.58 3.48; Zn 49: -1.77 -0.85 -3.37; O 99: -3.79 0.91 -0.83; O 151: -2.76 2.78 0.78", "O": "atom 107", "is": "the most changed O within 4 Å", "neighbours_(and_how_many_O_each_metal_has)": "In at 2.07 Å (5 O), Zn at 2.12 Å (4 O), In at 2.21 Å (6 O), In at 2.55 Å (5 O)", "from_the_defect_Å": 2.93, "in_the_perfect_film": "Zn at 1.98 Å (4 O), In at 2.05 Å (5 O), In at 2.16 Å (6 O)", "moved_from_there_Å": 0.3, "initial-state_shift_in_r²SCAN_eV": 0.22, "of_which_the_change_from_the_perfect_film_eV": 0.45, "absorption_in_the_perfect_film": {"cross-section_in_Mb_at_every_0.5_eV_from_528_eV": {"r²SCAN, whole hole": "0.00 0.00 0.00 0.00 0.02 0.07 0.18 0.31 0.46 0.61 0.75 0.91 0.93 0.78 0.68 0.71 0.85 0.94 0.91 0.81 0.71 0.61 0.51 0.44 0.41 0.37 0.34 0.32 0.33 0.34 0.33 0.30 0.29 0.29 0.29 0.26 0.28 0.33 0.36 0.35 0.32", "r²SCAN, half a hole": "0.00 0.00 0.00 0.02 0.06 0.13 0.22 0.34 0.49 0.61 0.73 0.91 0.97 0.83 0.72 0.81 0.95 1.06 1.15 1.13 1.00 0.84 0.70 0.61 0.52 0.45 0.41 0.41 0.43 0.43 0.39 0.36 0.35 0.33 0.30 0.30 0.35 0.39 0.39 0.35 0.34", "LAK, whole hole": "0.00 0.00 0.00 0.01 0.03 0.08 0.19 0.31 0.46 0.61 0.74 0.89 0.91 0.77 0.66 0.69 0.83 0.92 0.89 0.79 0.67 0.58 0.49 0.44 0.41 0.36 0.33 0.32 0.32 0.32 0.31 0.29 0.28 0.28 0.28 0.26 0.28 0.33 0.35 0.34 0.31"}, "peaks_in_eV_(and_Mb)": {"r²SCAN, whole hole": "533.8 (0.95), 536.6 (0.94), 547.1 (0.36)", "r²SCAN, half a hole": "533.8 (0.97), 537.2 (1.16), 546.8 (0.40)", "LAK, whole hole": "533.8 (0.93), 536.6 (0.92), 547.1 (0.35)"}, "edge_eV": {"r²SCAN, whole hole": 531.27, "r²SCAN, half a hole": 531.14, "LAK, whole hole": 531.25}, "mean_energy_eV": {"r²SCAN, whole hole": 537.99, "r²SCAN, half a hole": 538.11, "LAK, whole hole": 537.95}}, "absorption_with_the_defect": {"cross-section_in_Mb_at_every_0.5_eV_from_528_eV": {"r²SCAN, whole hole": "0.00 0.00 0.00 0.00 0.03 0.10 0.25 0.45 0.60 0.67 0.75 0.90 0.99 0.88 0.71 0.69 0.84 0.97 0.93 0.77 0.60 0.44 0.37 0.36 0.35 0.32 0.30 0.30 0.28 0.29 0.30 0.30 0.29 0.28 0.29 0.32 0.35 0.38 0.41 0.39 0.39", "r²SCAN, half a hole": "0.00 0.00 0.00 0.02 0.06 0.16 0.31 0.47 0.62 0.72 0.82 0.98 1.04 0.92 0.78 0.84 1.07 1.24 1.23 1.04 0.79 0.60 0.52 0.49 0.44 0.40 0.38 0.35 0.34 0.35 0.36 0.34 0.31 0.31 0.33 0.36 0.39 0.43 0.42 0.41 0.43", "LAK, whole hole": "0.00 0.00 0.00 0.01 0.03 0.12 0.27 0.45 0.57 0.64 0.74 0.91 1.01 0.88 0.70 0.67 0.82 0.93 0.89 0.74 0.56 0.41 0.35 0.35 0.35 0.32 0.30 0.29 0.28 0.28 0.29 0.29 0.28 0.27 0.28 0.31 0.34 0.37 0.40 0.39 0.40"}, "peaks_in_eV_(and_Mb)": {"r²SCAN, whole hole": "533.9 (0.99), 536.6 (0.98)", "r²SCAN, half a hole": "533.9 (1.04), 536.7 (1.26)", "LAK, whole hole": "533.9 (1.01), 536.6 (0.94)"}, "edge_eV": {"r²SCAN, whole hole": 530.99, "r²SCAN, half a hole": 530.8, "LAK, whole hole": 530.94}, "mean_energy_eV": {"r²SCAN, whole hole": 537.86, "r²SCAN, half a hole": 537.86, "LAK, whole hole": 537.83}}, "change_from_the_perfect_film_eV": {"edge": {"r²SCAN, whole hole": -0.28, "r²SCAN, half a hole": -0.34, "LAK, whole hole": -0.31}, "mean energy": {"r²SCAN, whole hole": -0.13, "r²SCAN, half a hole": -0.25, "LAK, whole hole": -0.12}}, "run_times": ["r²SCAN ground state, with core levels and field gradients, in VASP, 2 runs (161 to 162 atoms): 727 to 1,083 s each on 16 vCPUs (AMD EPYC).", "r²SCAN single point with a core hole, and its absorption at that density, in VASP, 2 runs (161 to 162 atoms): 1,431 to 1,679 s each on 16 vCPUs (AMD EPYC, Intel Xeon).", "r²SCAN single point with half a core hole, and its absorption at that density, in VASP, 2 runs (161 to 162 atoms): 1,529 to 1,626 s each on 16 vCPUs (AMD EPYC, Intel Xeon).", "LAK single point with a core hole, and its absorption at that density, in VASP, 2 runs (161 to 162 atoms): 1,938 to 2,530 s each on 16 vCPUs (AMD EPYC, Intel Xeon).", "LAK ground state, with core levels and field gradients, in VASP, 2 runs (161 to 162 atoms): 742 to 1,207 s each on 16 vCPUs (AMD EPYC)."]}